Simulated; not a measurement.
{"title": "On LaF₃(0001), Ga(CH₃)₃ hands one CH₃ to one La atom, and leaves with one of the surface's halogen atoms", "sort": "barrier of a ligand exchange", "process": "A model of a step in thermal atomic layer etching. Materials and reagents are varied systematically, so this pair needn't be a known or workable etch.", "equation": "F* + Ga(CH₃)₃ → CH₃* + GaF(CH₃)₂", "notation": "A star marks what is bound to the surface. Each gas is the one written molecule, though some would condense or form dimers, as those of Al and Ga do strongly.", "surface": "LaF₃(0001). The reacting atom is one of the top La atoms, chosen for its low coordination. It starts with 9 F as neighbours, of which no F is terminal. Only paths that hand the ligand to that atom were searched.", "series": [{"series": "On fluorides and fluorinated surfaces, Ga(CH₃)₃ hands one CH₃ to a metal atom, and leaves with one of the surface's halogen atoms", "what_changes": "the surface", "here": "LaF₃(0001)"}, {"series": "On LaF₃(0001), a reagent hands one CH₃ to one La atom, and leaves with one of the surface's halogen atoms", "what_changes": "the reagent", "here": "Ga(CH₃)₃"}, {"series": "On LaF₃(0001), M(CH₃)₃ hands one CH₃ to one La atom, and leaves with one of the surface's halogen atoms", "what_changes": "the central atom M", "here": "Ga"}, {"series": "On LaF₃(0001), GaL₃ hands one L to one La atom, and leaves with one of the surface's halogen atoms", "what_changes": "the ligand L", "here": "CH₃"}], "method": {"slab": "The slab was cut from the crystal, at r²SCAN+rVV10's lattice, as a stoichiometric and nonpolar one whose ending the learned potential PET-MAD chose. Both its sides were relaxed in r²SCAN+rVV10 before its lowest atoms were held. For this record DFT relaxed all but the 24 held atoms of the slab's 108 (La₂₇F₈₁), in a periodic cell of 12.39 by 12.39 Å at 60° (1.33 nm²) that is 27.5 Å high.", "dft": "Plane-wave PAW DFT, with a cutoff of 570 eV (around which the plane waves fade out), the Γ point alone, Gaussian smearing of 0.02 eV and a dipole correction. Each gas is one molecule in a box, at the same cutoff. Structures were converged on r²SCAN+rVV10's own forces, to 0.03 eV/Å unless a doubt says otherwise, by our optimiser, in which a learned potential only chooses the next point. Each energy is then a single point with a search for lower electronic states, magnetic ones included. The values in HSE06-D3(BJ), rev-vdW-DF2, RPBE and ωB97M-V are such single points on r²SCAN+rVV10's structures, and not those methods' own minima or saddles. RPBE has no dispersion term, so can put a state that dispersion binds, as it does a large adsorbed molecule, far too high.", "search": "Paths were searched with the potential PET-MAD (PET-MAD-S 1.6, learned from r²SCAN without spin), with D3(BJ) added. From 48 choices of reacting atoms it relaxed 194 poses with the bonds half made, tried to climb from 34 of them to saddles, and drove the bonds from 20 other starts, and found 27 paths, repeats included. The choices were of these sorts: Ga goes to a bridging F of the same La atom; Ga goes to a bridging F that isn't bonded to that La atom. 2 of the lowest paths were then tried in DFT. The record gives one that runs downhill from the gas if there is one, and otherwise the lowest, preferring those without side reactions. Each saddle has a negative curvature in DFT, and was followed down on both sides. A lower path, or another reaction altogether, may exist. Any barrier between the gas and the path's start wasn't searched for in DFT. Where a path's products lie above its saddle, it was ranked mostly by their energy in the potential. The potential also searched for deeper bound states, from about 30 starts in which the ligand had already passed. By the potential, none was deep enough for its rise to the products to exceed the path's largest.", "zero_point_terms": "They are harmonic, from the vibrations of 17 atoms at and around the reacting bonds, with all the others held.", "warnings": "The optimiser's points go through the program's interface for dynamics, which can warn of a trajectory's energy whenever the search jumps to an unrelated structure. A real change of electronic state at a given structure shows against its single point, and is then listed as a doubt."}, "known_errors": ["This sort missed our check against the temperatures at which chlorosilanes begin to exchange Cl for F on fluoride powders, which tests only an order. Over 14 cases, the path's highest point over the free reagent in r²SCAN+rVV10 put 16 of 22 like pairs (73%) in the measured order, where the mark was 75% and chance gives 50%. No other reagent or sort of surface was tested. Si(CH₃)₄, which doesn't react, lay above SiCl₄ on 5 of the 5 fluorides that have both values, where the mark was 5 of 6. No single step's measured barrier was found.", "A search with twice the effort and another seed led DFT to a highest saddle or a product over 0.1 eV lower in 8 of 28 repeated cases (by up to 1.19 eV), and to another sort of outcome in 3. On bare oxides alone, it found a lower one in 4 of 7. A finer k-mesh changed 14 cases' energies by 0.003 eV on average (0.4% of their mean size), and by at most 0.01.", "Molecules and crystals passed our check of the changes between like cases, against measured or tabulated enthalpies, which include the vibrations that these energies lack. r²SCAN+rVV10's mean errors, with their shares of the enthalpies' mean size, were 0.17 eV (5%) for 19 sublimations of halides, 0.10 eV (9%) for 13 gaseous dimers and adducts, 0.31 eV (33%) for 9 gas reactions that each exchange two to four F for Cl (half of it from InF₃ alone) and 0.33 eV (35%) for 4 reactions that form gaseous acetylacetonates. In the first two groups its values mostly lie above the enthalpies. On r²SCAN+rVV10's structures the four shares were 4, 8, 50 and 52% in HSE06-D3(BJ); 11, 10, 39 and 46% in rev-vdW-DF2; 43, 42, 41 and 53% in RPBE; 4, 5, 35 and 24% in ωB97M-V.", "Energies are electronic ones, extrapolated to no smearing, with no zero-point, thermal or entropy terms and no spin–orbit coupling. They hold for this slab and coverage, and the slab's size wasn't varied for this case."], "reacting_bonds": {"site_and_mechanism": "Ga goes to a bridging F that isn't bonded to that La atom", "bonds_to_form": ["C114–La27", "Ga109–F97"], "bonds_to_break": ["Ga109–C114"]}, "outcome": "One saddle was found on the path. The step's largest rise is from the path's start to the products apart.", "values": [{"quantity": "barrier", "definition": "The energy of the saddle less that of the path's start.", "eV": {"r²SCAN+rVV10": 1.74, "HSE06-D3(BJ)": 1.79, "rev-vdW-DF2": 1.66, "RPBE": 1.64, "ωB97M-V": 1.81}, "agreement": "The slab's 4 methods with dispersion span 0.15 eV, or 9% of r²SCAN+rVV10's value.", "zero_point_term_to_add_eV": {"r²SCAN+rVV10": -0.02}}, {"quantity": "saddle's energy from the gas", "definition": "The energy of the saddle less that of the reactants apart. It's negative where the saddle lies below the gas's level.", "eV": {"r²SCAN+rVV10": 0.66, "HSE06-D3(BJ)": 0.69, "rev-vdW-DF2": 0.88, "RPBE": 1.86, "ωB97M-V": 0.74}, "agreement": "The slab's 4 methods with dispersion agree on the sign, and span 0.22 eV, or 33% of r²SCAN+rVV10's value. RPBE, without dispersion, has the same sign as r²SCAN+rVV10.", "zero_point_term_to_add_eV": {"r²SCAN+rVV10": 0.04}}, {"quantity": "reverse barrier", "definition": "The energy of the saddle less that of the path's end.", "eV": {"r²SCAN+rVV10": 0.11, "HSE06-D3(BJ)": 0.13, "rev-vdW-DF2": 0.08, "RPBE": 0.12, "ωB97M-V": 0.1}, "agreement": "The slab's 4 methods with dispersion span 0.05 eV, or 45% of r²SCAN+rVV10's value.", "zero_point_term_to_add_eV": {"r²SCAN+rVV10": 0.02}}, {"quantity": "largest rise", "definition": "Each method's own largest rise from one state to a later one, between the reactants and the products, among the states that it calculated. In r²SCAN+rVV10 it's from the path's start to the products apart.", "eV": {"r²SCAN+rVV10": 2.71, "HSE06-D3(BJ)": 2.7, "rev-vdW-DF2": 2.38, "RPBE": 1.86, "ωB97M-V": 2.73}, "agreement": "The slab's 4 methods with dispersion span 0.35 eV, or 13% of r²SCAN+rVV10's value.", "zero_point_term_to_add_eV": {"r²SCAN+rVV10": -0.08}}, {"quantity": "adsorption energy", "definition": "The energy of the path's start less that of the reactants apart. It's negative where the gas binds. That state is a chemically bound adduct, with Ga109–F97 formed. Only places near the reacting sites were searched.", "eV": {"r²SCAN+rVV10": -1.08, "HSE06-D3(BJ)": -1.1, "rev-vdW-DF2": -0.78, "RPBE": 0.22, "ωB97M-V": -1.07}, "agreement": "The slab's 4 methods with dispersion agree on the sign, and span 0.32 eV, or 30% of r²SCAN+rVV10's value. RPBE, without dispersion, has the opposite sign to r²SCAN+rVV10.", "zero_point_term_to_add_eV": {"r²SCAN+rVV10": 0.06}}, {"quantity": "reaction energy", "definition": "The energy of the products apart less that of the reactants apart. It's negative where the step releases energy. The surface after was relaxed from this path's end, and may not be in its lowest form.", "eV": {"r²SCAN+rVV10": 1.63, "HSE06-D3(BJ)": 1.6, "rev-vdW-DF2": 1.6, "RPBE": 1.73, "ωB97M-V": 1.66}, "agreement": "The slab's 4 methods with dispersion agree on the sign, and span 0.06 eV, or 4% of r²SCAN+rVV10's value. RPBE, without dispersion, has the same sign as r²SCAN+rVV10.", "zero_point_term_to_add_eV": {"r²SCAN+rVV10": -0.02}}, {"quantity": "reaction energy before anything leaves", "definition": "The energy of the path's end less that of the reactants apart.", "eV": {"r²SCAN+rVV10": 0.56, "HSE06-D3(BJ)": 0.56, "rev-vdW-DF2": 0.8, "RPBE": 1.74, "ωB97M-V": 0.64}, "agreement": "The slab's 4 methods with dispersion agree on the sign, and span 0.24 eV, or 43% of r²SCAN+rVV10's value. RPBE, without dispersion, has the same sign as r²SCAN+rVV10.", "zero_point_term_to_add_eV": {"r²SCAN+rVV10": 0.02}}, {"quantity": "desorption energy of what leaves", "definition": "The energy of the products apart less that of the path's end. It includes the surface's relaxation afterwards, and no barrier to it was searched for.", "eV": {"r²SCAN+rVV10": 1.08, "HSE06-D3(BJ)": 1.05, "rev-vdW-DF2": 0.8, "RPBE": -0.01, "ωB97M-V": 1.01}, "agreement": "The slab's 4 methods with dispersion agree on the sign, and span 0.28 eV, or 26% of r²SCAN+rVV10's value.", "zero_point_term_to_add_eV": {"r²SCAN+rVV10": -0.04}}], "rate_constants": {"about": "log₁₀ of rates in s⁻¹ over one saddle at one site, by harmonic transition-state theory. Each takes its method's energies, and r²SCAN+rVV10's quantum vibrations of the atoms that the zero-point terms cover, with those under 50 cm⁻¹ raised to that. The spread is that of the methods with dispersion. It isn't the whole error, since tunnelling, other paths, anharmonic motion and the other atoms' entropy are left out. None is given where a barrier is too low for the theory, or from a molecule that the method binds by under 3kT. They haven't been checked against measurements, and aren't rates of growth or etching.", "tables": [{"of": "From the gas over the saddle. It's for a free site and an ideal gas at 1 Torr, and holds while adsorbed molecules mostly desorb again. None is given where they would mostly fill the site. The products lie above this saddle, so the whole step can be far slower.", "rates": [{"celsius": 150, "log10_per_second": {"r²SCAN+rVV10": -9.6, "HSE06-D3(BJ)": -9.9, "rev-vdW-DF2": -12.2, "RPBE": -23.9, "ωB97M-V": -10.6}, "spread_in_decades": 2.6}, {"celsius": 250, "log10_per_second": {"r²SCAN+rVV10": -8.0, "HSE06-D3(BJ)": -8.2, "rev-vdW-DF2": -10.0, "RPBE": -19.5, "ωB97M-V": -8.7}, "spread_in_decades": 2.0}, {"celsius": 350, "log10_per_second": {"r²SCAN+rVV10": -6.8, "HSE06-D3(BJ)": -7.0, "rev-vdW-DF2": -8.5, "RPBE": -16.5, "ωB97M-V": -7.5}, "spread_in_decades": 1.7}]}, {"of": "From the path's start over the saddle. The molecule can desorb instead, so this doesn't rank gases by how readily they react. The products lie above this saddle, so the whole step can be far slower.", "rates": [{"celsius": 150, "log10_per_second": {"r²SCAN+rVV10": -8.7, "HSE06-D3(BJ)": -9.2, "rev-vdW-DF2": -7.7, "RPBE": null, "ωB97M-V": -9.5}, "spread_in_decades": 1.8}, {"celsius": 250, "log10_per_second": {"r²SCAN+rVV10": -4.7, "HSE06-D3(BJ)": -5.2, "rev-vdW-DF2": -3.9, "RPBE": null, "ωB97M-V": -5.4}, "spread_in_decades": 1.5}, {"celsius": 350, "log10_per_second": {"r²SCAN+rVV10": -2.1, "HSE06-D3(BJ)": -2.4, "rev-vdW-DF2": -1.4, "RPBE": null, "ωB97M-V": -2.6}, "spread_in_decades": 1.2}]}, {"of": "Backwards from the path's end over the saddle. The molecule can desorb instead, so this doesn't rank gases by how readily they react.", "rates": [{"celsius": 150, "log10_per_second": {"r²SCAN+rVV10": 10.5, "HSE06-D3(BJ)": 10.2, "rev-vdW-DF2": 10.9, "RPBE": null, "ωB97M-V": 10.6}, "spread_in_decades": 0.7}, {"celsius": 250, "log10_per_second": {"r²SCAN+rVV10": 10.7, "HSE06-D3(BJ)": 10.5, "rev-vdW-DF2": 11.0, "RPBE": null, "ωB97M-V": 10.8}, "spread_in_decades": 0.5}, {"celsius": 350, "log10_per_second": {"r²SCAN+rVV10": 10.9, "HSE06-D3(BJ)": 10.7, "rev-vdW-DF2": 11.2, "RPBE": null, "ωB97M-V": 11.0}, "spread_in_decades": 0.5}]}]}, "notes": ["Once the gas had left, the ligand moved to another atom, from La27 to La22 and La5.", "The potential also found a route to the products apart with no saddle, whose top it puts at +1.4 eV, so the gas may be able to leave without crossing this one.", "The bond Ga109–F97 is already made at the path's start, so the reagent is chemically bound there, and any barrier to that bond's forming is unknown."], "states": {"about": "All of these are r²SCAN+rVV10's, unless a key names another method. An atom's number is its place in the cell, and a bonded neighbour is any atom within about 1.3 times the sum of the covalent radii, which at a saddle can be a mere contact. Energies count from the surface before the step, with any arriving gas far away. An imaginary wavenumber is from DFT's curvature along a direction that the optimiser's model gave, so its size is a lower limit. Stiff vibrations are the harmonic ones above 1300 cm⁻¹, of the atoms around the reacting bonds alone. A slab's gap and edges are those of the whole thin slab at its k-points, surface states and underside included, so they aren't the material's own. Where a molecule has no bound empty level, its LUMO is a state of its box. The dipole is the whole cell's, and is positive where its positive end is on top.", "in_order": [{"state": "the surface before the step", "is": "a minimum", "bonded_neighbours_Å": {"La27": "9 F at 2.37 to 2.97", "F97": "La22 2.37, La5 2.42"}, "bader_charges_e": {"La27": 2.39, "F97": -0.79}, "gap_eV": {"r²SCAN+rVV10": 6.93, "HSE06-D3(BJ)": 9.03}, "band_edges_from_the_vacuum_eV": {"r²SCAN+rVV10": {"highest_filled": -8.97, "lowest_empty": -2.04}, "HSE06-D3(BJ)": {"highest_filled": -10.03, "lowest_empty": -1.0}}, "dipole_e_Å": 0.01}, {"state": "the arriving gas", "is": "a molecule of GaC₃H₉", "lengths_Å": {"Ga109–C114": 1.96}, "bonded_neighbours_Å": {"Ga109": "C110 1.96, C118 1.96, C114 1.96", "C114": "H116 1.09, H115 1.09, H117 1.09, Ga109 1.96"}, "bader_charges_e": {"Ga109": 1.31, "C114": -0.41}, "homo_lumo_gap_eV": {"r²SCAN+rVV10": 5.43, "HSE06-D3(BJ)": 6.16}}, {"state": "the path's start", "is": "a minimum", "energy_eV": -1.08, "lengths_Å": {"C114–La27": 3.24, "Ga109–F97": 2.09, "Ga109–C114": 1.98}, "bonded_neighbours_Å": {"La27": "9 F at 2.40 to 2.99", "F97": "Ga109 2.09, La22 2.45, La5 2.50", "Ga109": "C118 1.97, C114 1.98, C110 1.98, F97 2.09", "C114": "H116 1.09, H115 1.09, H117 1.10, Ga109 1.98"}, "bader_charges_e": {"La27": 2.39, "F97": -0.81, "Ga109": 1.41, "C114": -0.45, "sum over the atoms from the gas": 0.01}, "gap_eV": {"r²SCAN+rVV10": 4.16, "HSE06-D3(BJ)": 5.82}, "dipole_e_Å": -0.09}, {"state": "the saddle", "is": "a saddle", "energy_eV": 0.66, "lengths_Å": {"C114–La27": 2.59, "Ga109–F97": 1.92, "Ga109–C114": 3.01}, "angles_deg": {"Ga109–C114–La27": 113, "C114–Ga109–F97": 64}, "imaginary_wavenumber_per_cm": 84, "bonded_neighbours_Å": {"La27": "8 F at 2.45 to 3.03, C114 2.59", "F97": "Ga109 1.92, La5 2.54, La22 2.54", "Ga109": "F97 1.92, C118 1.93, C110 1.94", "C114": "H116 1.10, H117 1.10, H115 1.10, La27 2.59"}, "bader_charges_e": {"La27": 2.29, "F97": -0.8, "Ga109": 1.48, "C114": -0.42}, "gap_eV": {"r²SCAN+rVV10": 2.74, "HSE06-D3(BJ)": 4.23}, "dipole_e_Å": 0.15}, {"state": "the path's end", "is": "a minimum", "energy_eV": 0.56, "lengths_Å": {"C114–La27": 2.52, "Ga109–F97": 1.95, "Ga109–C114": 3.72}, "bonded_neighbours_Å": {"La27": "8 F at 2.45 to 2.96, C114 2.52", "F97": "Ga109 1.95, La22 2.54, La5 2.59", "Ga109": "C118 1.93, C110 1.95, F97 1.95, F91 2.01", "C114": "H116 1.10, H115 1.10, H117 1.10, La27 2.52"}, "bader_charges_e": {"La27": 2.27, "F97": -0.8, "Ga109": 1.54, "C114": -0.44}, "gap_eV": {"r²SCAN+rVV10": 2.27, "HSE06-D3(BJ)": 3.93}, "dipole_e_Å": 0.01, "other_bonds_since_the_reactants": "F91–Ga109 formed"}, {"state": "the surface after the step", "is": "a minimum", "lengths_Å": {"C114–La27": 3.61}, "stiff_vibrations_per_cm": [1425, 1460, 2917, 2977, 2978], "bonded_neighbours_Å": {"La27": "9 F at 2.37 to 2.94", "C114": "H115 1.10, H116 1.10, H117 1.10, La22 2.74, La5 2.80"}, "bader_charges_e": {"La27": 2.38, "C114": -0.5}, "gap_eV": {"r²SCAN+rVV10": 4.0, "HSE06-D3(BJ)": 5.57}, "band_edges_from_the_vacuum_eV": {"r²SCAN+rVV10": {"highest_filled": -6.05, "lowest_empty": -2.05}, "HSE06-D3(BJ)": {"highest_filled": -6.6, "lowest_empty": -1.03}}, "dipole_e_Å": 0.0, "other_bonds_since_the_reactants": "La5–C114 and La22–C114 formed"}, {"state": "the leaving gas", "is": "a molecule of GaC₂H₆F", "lengths_Å": {"Ga109–F97": 1.77}, "bonded_neighbours_Å": {"F97": "Ga109 1.77", "Ga109": "F97 1.77, C110 1.94, C118 1.94"}, "bader_charges_e": {"F97": -0.76, "Ga109": 1.49}, "homo_lumo_gap_eV": {"r²SCAN+rVV10": 5.87, "HSE06-D3(BJ)": 6.65}}]}, "structures": {"about": "Positions in Å of the reacting groups and the atoms that hold them, with the vacuum along +z. The minima and saddles are r²SCAN+rVV10's. The slab is periodic in its plane, so two bonded atoms may be printed a cell apart.", "the path's start": "La5 2.13 6.00 14.49; La22 6.17 6.07 14.45; La27 4.08 2.29 14.53; F91 2.56 8.04 15.66; F97 4.20 5.32 15.71; Ga109 3.86 4.96 17.74; C110 2.00 5.63 17.76; H111 1.92 6.68 17.47; H112 1.30 5.02 17.16; H113 1.61 5.57 18.78; C114 4.11 2.99 17.69; H115 3.29 2.43 17.23; H116 4.15 2.62 18.72; H117 5.07 2.69 17.25; C118 5.36 6.04 18.39; H119 6.32 5.65 18.01; H120 5.27 7.08 18.09; H121 5.43 6.01 19.48", "the saddle": "La5 2.08 6.04 14.35; La22 6.19 6.08 14.39; La27 4.09 2.38 14.79; F91 2.83 7.82 15.90; F97 4.13 5.55 15.78; Ga109 3.53 6.13 17.51; C110 1.63 5.81 17.72; H111 1.08 6.75 17.73; H112 1.17 5.14 16.99; H113 1.49 5.32 18.69; C114 4.16 3.20 17.25; H115 3.21 3.74 17.35; H116 4.20 2.47 18.06; H117 5.01 3.88 17.37; C118 5.04 6.84 18.47; H119 5.97 6.41 18.09; H120 5.09 7.92 18.33; H121 4.95 6.61 19.53", "the path's end": "La5 2.09 6.00 14.36; La22 6.20 6.08 14.43; La27 4.08 2.38 14.79; F91 2.83 7.90 15.98; F97 4.16 5.65 15.88; Ga109 3.41 6.61 17.41; C110 1.67 5.77 17.66; H111 0.85 6.45 17.41; H112 1.54 4.85 17.09; H113 1.56 5.49 18.71; C114 4.36 3.02 17.21; H115 3.50 3.56 17.64; H116 4.47 2.10 17.81; H117 5.26 3.63 17.39; C118 4.82 7.34 18.50; H119 5.76 6.83 18.28; H120 4.95 8.40 18.30; H121 4.59 7.20 19.56"}, "run_times": ["search for a molecule's low forms with the learned potential OrbMol-v2, 2 runs (10 to 13 atoms): 24 to 27 s each on 8 vCPUs (AMD EPYC).", "search for the step's paths with the learned potential PET-MAD and D3(BJ) (121 atoms): 4,663 s on 16 vCPUs (AMD EPYC).", "r²SCAN+rVV10 relaxation, with the learned potential PET-MAD choosing the steps, 7 runs (108 to 121 atoms): 36 to 215 s each on 16 vCPUs (AMD EPYC).", "r²SCAN+rVV10 single point, with a search for lower electronic states, 10 runs (108 to 121 atoms): 63 to 163 s each on 16 vCPUs (AMD EPYC, Intel Xeon).", "r²SCAN+rVV10 relaxation of a molecule in the DFT code, with the learned potential PET-MAD choosing the steps, 3 runs (10 to 13 atoms): 33 to 38 s each on 8 vCPUs (AMD EPYC, Intel Xeon).", "r²SCAN+rVV10 single point of a molecule in the DFT code, with a search for lower electronic states, 5 runs (10 to 13 atoms): 27 to 49 s each on 8 vCPUs (AMD EPYC).", "r²SCAN+rVV10 search for saddles and their ends in the DFT code, with the learned potential PET-MAD choosing the steps (121 atoms): 753 s on 16 vCPUs (Intel Xeon).", "rev-vdW-DF2 single point of a molecule in the DFT code, with a search for lower electronic states, 4 runs (10 to 13 atoms): 23 to 47 s each on 8 vCPUs (AMD EPYC, Intel Xeon).", "RPBE single point of a molecule in the DFT code, with a search for lower electronic states, 4 runs (10 to 13 atoms): 14 to 22 s each on 8 vCPUs (AMD EPYC).", "HSE06-D3(BJ) single point of a molecule in the DFT code, with a search for lower electronic states, 3 runs (10 to 13 atoms): 30 to 42 s each on 8 vCPUs (AMD EPYC, Intel Xeon).", "ωB97M-V single point of a molecule in the DFT code, with a search for lower electronic states, 2 runs (10 to 13 atoms): 74 to 85 s each on 8 vCPUs (AMD EPYC).", "rev-vdW-DF2 single point, with a search for lower electronic states, 3 runs (108 to 111 atoms): 46 to 89 s each on 16 vCPUs (AMD EPYC).", "RPBE single point, with a search for lower electronic states, 3 runs (108 to 111 atoms): 44 to 66 s each on 16 vCPUs (AMD EPYC).", "HSE06-D3(BJ) single point, with a search for lower electronic states, 2 runs (108 to 111 atoms): 15 to 27 s each on one H200.", "ωB97M-V single point, with a search for lower electronic states, 3 runs (108 to 111 atoms): 28 to 39 s each on one H200.", "rev-vdW-DF2 single points on 4 structures in the DFT code, with a search for lower electronic states (121 atoms): 291 s on 16 vCPUs (AMD EPYC).", "RPBE single points on 4 structures in the DFT code, with a search for lower electronic states (121 atoms): 234 s on 16 vCPUs (AMD EPYC).", "HSE06-D3(BJ) single points on 4 structures in the DFT code, with a search for lower electronic states (121 atoms): 85 s on one H100.", "ωB97M-V single points on 4 structures in the DFT code, with a search for lower electronic states (121 atoms): 143 s on one H100.", "r²SCAN+rVV10 force constants by finite differences in the DFT code, 5 runs (108 to 121 atoms): 622 to 2,646 s each on 16 vCPUs (AMD EPYC, Intel Xeon).", "r²SCAN+rVV10 force constants by finite differences in the DFT code, 2 runs (10 to 13 atoms): 238 to 337 s each on 8 vCPUs (AMD EPYC).", "search for bound states with the learned potential PET-MAD and D3(BJ) (121 atoms): 271 s on 16 vCPUs (AMD EPYC).", "HSE06-D3(BJ) single point, with a search for lower electronic states (108 atoms): 15 s on one H100.", "search for low forms with the learned potential PET-MAD and D3(BJ) (111 atoms): 1,431 s on 16 vCPUs (AMD EPYC).", "r²SCAN+rVV10 relaxation of a molecule in the DFT code, with the learned potential OrbMol-v2 choosing the steps, 2 runs (10 to 13 atoms): 18 to 20 s each on 16 vCPUs (AMD EPYC).", "HSE06-D3(BJ) single point of a molecule in the DFT code, with a search for lower electronic states (13 atoms): 14 s on one H200.", "ωB97M-V single point of a molecule in the DFT code, with a search for lower electronic states, 2 runs (10 to 13 atoms): 19 to 20 s each on one H200.", "a run of the DFT code that needed more memory (10 atoms): 65 s on 8 vCPUs (AMD EPYC)."]}